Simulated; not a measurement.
{"formula": "Hf3NiIr2ZnAl2", "space_group": "Amm2", "property": "Mössbauer parameters", "of": {"nucleus": "193Ir"}, "method": {"name": "r²SCAN", "program": "dft", "known_error": "These runs use's own PAW data, which differ from the ground state's."}, "notes": ["Spin–orbit coupling is left out, which can move the gradients at and beside Hf and Ir. In our tests it moved some heavy elements' by next to nothing, and Bi's in Bi₂Se₃ by over half."], "structure": {"cell": {"a": 3.317, "b": 12.338, "c": 7.186}, "sites": [["Hf", "2a", 0, 0, 0], ["Hf", "4d", 0, 0.196, 0.391], ["Ni", "2a", 0, 0, 0.5972], ["Ir", "4e", 0.5, 0.1701, 0.0889], ["Zn", "2b", 0.5, 0, 0.3379], ["Al", "4e", 0.5, 0.1242, 0.7202]], "relaxed_in": "r²SCAN", "starting_structure": "a calculated one from the Open Quantum Materials Database"}, "values": {"sites": {"Ir": {"isomer_shift_mm_per_s": 1.85, "quadrupole_splitting_mm_per_s": 5.97, "Vzz_1e21_V_per_m2": 38.7, "asymmetry": 0.1, "Vzz_axis": "along a"}}}, "ground_state": {"method": "r²SCAN", "program": "dft", "energy_above_hull_meV_per_atom": 16, "magnetic_order": "none"}, "notes_on_the_results": {"notes": ["The parameters are for atoms at rest. Velocities are for the γ ray of 73 keV. The splitting has the sign of eQVzz, for the ground level's tabulated quadrupole moment Q of +751 mb (Stone, IAEA, INDC(NDS)-0833, 2021).", "By Löwdin's projections in the DFT code, Ir's d orbitals hold 8.02 electrons, and dxy + dx²−y² − (dxz + dyz)/2 − dz² is +0.05, with z along the axis of Vzz. These counts move charge from anions to cations, so they compare only between sites with like neighbours, and to about 0.03 electron. A positive imbalance makes Vzz more positive, but uneven p orbitals, which aren't counted, often outweigh it.", "The isomer shift is against Ir metal, from the density at the nucleus by a straight line that is fitted to the measured shifts of 7 sites. So few sites make the known error itself unsure, and five of them are complex ions, which we calculated in salts of our own choice."]}, "run_times": {"this_property": ["r²SCAN single point with electric field gradients (9 atoms, 2,688 k-points): 92 s on 4 vCPUs (AMD EPYC).", "r²SCAN single point with electric field gradients on a coarser k-mesh as a check (9 atoms, 1,260 k-points): 2.8 min on 4 vCPUs (Intel Xeon).", "r²SCAN single point (9 atoms, 600 k-points): 57 s on 4 vCPUs (AMD EPYC).", "Together these used 21 vCPU-minutes."]}}